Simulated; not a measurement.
{"formula": "Y2Ni5Pt5", "space_group": "Pmmm", "property": "orbital make-up of the electronic states", "method": {"name": "r²SCAN, with Löwdin's projections of the states", "program": "our DFT code", "known_error": "In our tests on 61 crystals, our DFT code and VASP agreed within 0.05 eV on a centre and 1 point on a share nine times in ten, but another choice of orbitals often changes a share by 10 to 60% of itself, and typically moves a centre by 0.1 eV, or by 0.3 for an early metal's d and 0.7 for a metal's p."}, "notes": ["Our DFT code projects the states on free atoms' orbitals, made orthogonal by Löwdin's method, and our own script averages over energy, so counts and shares are approximate.", "A shell's centre is the mean energy of the middle 80% of its filled states, over all its element's atoms, and its marks are the means around their 10% and 90% points. Its count includes its share of the bonds, so a formally empty shell has one too.", "Energies are from the Fermi level, and states are counted down to −12 eV, or −17 for Y 4d. A shell may have gaps between its marks, so its centre is a mean and needn't be a level. Weight in a distant band can pull a mark far out, and the centre too.", "Densities of states are of both spins, and are converged to about 5%, except beside narrow peaks and in dips. Those at the Fermi level are averaged over about 0.1 eV, so beside a steep edge they take in its tail.", "The rest of the states lies in shells that aren't named, such as most elements' outer s, or in no orbital, as between the atoms. Most metals' empty p shells aren't projected on, so their neighbours' counts and shares take in part of that weight.", "The d shell of Y is wide enough to take in part of the neighbours' states, so its weight in the filled states and at the Fermi level can be too high.", "These states are calculated without spin–orbit coupling, which would split Pt 5d.", "The remaining notes are on the crystal's structure and ground state.", "r²SCAN can give a metal moments that are too large, or that the real one lacks, and can choose the wrong order."], "values": {"filled_shells": {"Y 4d": {"electrons_per_atom": 2.0, "centre_eV": -3.09, "lower_mark_eV": -5.9, "upper_mark_eV": -0.7}, "Ni 3d": {"electrons_per_atom": 8.8, "centre_eV": -1.81, "lower_mark_eV": -3.9, "upper_mark_eV": -0.6}, "Pt 5d": {"electrons_per_atom": 9.0, "centre_eV": -3.48, "lower_mark_eV": -5.4, "upper_mark_eV": -1.0}}, "states_at_the_fermi_level_per_eV_per_atom": 0.66, "mean_states_per_eV_per_atom_in_ranges_from_the_fermi_level": {"−1.5 to 0 eV": 1.75, "−0.3 to 0 eV": 0.77, "0 to 0.3 eV": 0.64, "0 to 1.5 eV": 0.51}, "shares_at_the_fermi_level_percent": {"Ni 3d": 55, "Pt 5d": 24, "Y 4d": 6, "the rest": 15}, "states_at_the_fermi_level_per_eV_per_atom_of_its_element": {"Y 4d": 0.25, "Ni 3d": 0.87, "Pt 5d": 0.38}}, "structure": {"cell": {"a": 4.233, "b": 4.99, "c": 8.954}, "sites": [["Y", "1a", 0, 0, 0], ["Y", "1g", 0, 0.5, 0.5], ["Ni", "1d", 0.5, 0, 0.5], ["Ni", "4v", 0.5, 0.2495, 0.2589], ["Pt", "1f", 0.5, 0.5, 0], ["Pt", "2q", 0, 0, 0.3347], ["Pt", "2r", 0, 0.5, 0.18]], "relaxed_in": "r²SCAN", "starting_structure": "a calculated one from the Alexandria database"}, "ground_state": {"method": "r²SCAN", "program": "our DFT code", "energy_above_hull_meV_per_atom": 53, "magnetic_order": "ferromagnetic"}, "notes_on_the_results": {"notes": ["Within 1.5 eV of the Fermi level the density of states, per eV and atom and averaged over about 0.1 eV, is highest (2.54) at −1.25 eV. It stays above half of that from −2.43 to −0.48 eV, which reaches beyond those 1.5 eV. Within 1.5 eV of the Fermi level it is lowest (0.37) at +0.90 eV."]}, "run_times": {"this_property": ["Our DFT code, r²SCAN single point with density of states (12 atoms, 252 k-points, 1,664-point k-mesh for the density of states, spin-polarised): 4.0 min on 16 vCPUs (Intel Xeon)."]}}